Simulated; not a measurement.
{"formula": "Cr2As", "space_group": "P4/nmm", "property": "shifts of the vibrations at Γ with pressure", "method": {"name": "harmonic modes at Γ, from force constants by displacements in r²SCAN, in cells with 2% less and more volume, with the shape and atoms relaxed, in the same magnetic order", "program": "The DFT code, with our own scripts for the modes and their slopes", "known_error": "In our only test on a metal, Sb, the slope was nearly twice the measured one, while in 14 insulators without moments, half of 62 measured slopes, all under 10 cm⁻¹ per GPa, were met within 0.4."}, "notes": ["A Grüneisen parameter is −d ln ν/d ln V, and a slope is that times the frequency over the bulk modulus, both at zero pressure and 0 K.", "In our tests, two codes' Grüneisen parameters differed by up to 0.15 for lines above 170 cm⁻¹, and mostly by up to 0.4 for those from 90 to 150, and none under 90 was compared. For a line near 90 cm⁻¹ that pressure softens fast, they were −5.9 and −4.4.", "In our tests on 20 non-magnetic metals in r²SCAN, 1.5 times the k-points along each axis changed the highest line's Grüneisen parameter by 3% or less in 18, and by 10 and 14% in the other two.", "The magnetic order lowers the symmetry, and so splits some lines. Their means are given.", "The k-points can move a metal's low modes far: in our tests a denser mesh raised one by half in one metal, and made a large imaginary one real in another.", "The remaining notes are on the crystal's structure and ground state.", "r²SCAN puts the magnetic metals Cr, Fe and Co too low in energy beside many of their compounds, so one that has been made can seem unstable, most of all where that element is among its competing phases.", "A non-collinear magnetic order, of which none was calculated, may be lower.", "r²SCAN can give a metal moments that are too large, or that the real one lacks, and can choose the wrong order.", "r²SCAN's large moments on Cr made several metals' volumes over 5% too large in our tests."], "caution": "Some of these results are doubtful; see the notes after them.", "values": {"highest_mode_slope_cm-1_per_GPa": 4.5, "highest_mode_gruneisen_parameter": 1.38, "least_gruneisen_parameter_of_modes_from_50_cm-1": 1.0, "modes": [{"frequency_cm-1": 102, "symmetry": "Eg", "allowed_in": "Raman", "gruneisen_parameter": 1.0, "slope_cm-1_per_GPa": 1.3, "kinetic_energy_and_motion": "Cr 50%, As 50%"}, {"frequency_cm-1": 152, "symmetry": "Eu", "allowed_in": "infrared", "gruneisen_parameter": 1.9, "slope_cm-1_per_GPa": 3.5, "kinetic_energy_and_motion": "Cr 100%"}, {"frequency_cm-1": 158, "symmetry": "A1g", "allowed_in": "Raman", "gruneisen_parameter": 1.3, "slope_cm-1_per_GPa": 2.5, "kinetic_energy_and_motion": "Cr 56%, As 44%"}, {"frequency_cm-1": 159, "symmetry": "Eg", "allowed_in": "Raman", "gruneisen_parameter": 2.2, "slope_cm-1_per_GPa": 4.2, "kinetic_energy_and_motion": "Cr 80%, As 20%"}, {"frequency_cm-1": 206, "symmetry": "Eu", "allowed_in": "infrared", "gruneisen_parameter": 1.65, "slope_cm-1_per_GPa": 4.1, "kinetic_energy_and_motion": "As 58%, Cr 42%; stretches Cr–As"}, {"frequency_cm-1": 226, "symmetry": "B1g", "allowed_in": "Raman", "gruneisen_parameter": 1.31, "slope_cm-1_per_GPa": 3.6, "kinetic_energy_and_motion": "Cr 100%"}, {"frequency_cm-1": 227, "symmetry": "A1g", "allowed_in": "Raman", "gruneisen_parameter": 1.75, "slope_cm-1_per_GPa": 4.8, "kinetic_energy_and_motion": "As 56%, Cr 44%"}, {"frequency_cm-1": 229, "symmetry": "A2u", "allowed_in": "infrared", "gruneisen_parameter": 1.43, "slope_cm-1_per_GPa": 4.0, "kinetic_energy_and_motion": "Cr 94%"}, {"frequency_cm-1": 237, "symmetry": "Eg", "allowed_in": "Raman", "gruneisen_parameter": 1.57, "slope_cm-1_per_GPa": 4.5, "kinetic_energy_and_motion": "Cr 70%, As 30%; stretches Cr–As"}, {"frequency_cm-1": 270, "symmetry": "A2u", "allowed_in": "infrared", "gruneisen_parameter": 1.38, "slope_cm-1_per_GPa": 4.5, "kinetic_energy_and_motion": "As 52%, Cr 48%; stretches Cr–As"}], "bulk_modulus_GPa": 82, "percent_change_of_axes_for_1_percent_of_volume": {"a": 0.38, "c": 0.24}}, "structure": {"origin_choice": 2, "cell": {"a": 3.795, "c": 6.491}, "sites": [["Cr", "2a", 0.75, 0.25, 0], ["Cr", "2c", 0.25, 0.25, 0.3376], ["As", "2c", 0.25, 0.25, 0.7251]], "relaxed_in": "r²SCAN", "starting_structure": "a measured one from the Crystallography Open Database"}, "ground_state": {"method": "r²SCAN", "program": "dft", "energy_above_hull_meV_per_atom": 74, "magnetic_order": "antiferromagnetic"}, "notes_on_the_results": {"notes": ["If it's really a metal, free electrons largely hide the infrared lines.", "A separate calculation of its harmonic spectrum, by frozen waves, found no imaginary mode at its own wavevectors.", "The remaining notes are on the crystal's structure and ground state.", "Its volume ends 14% larger than in the measured structure from which it began, which is beyond the usual error.", "In its magnetic order, a distortion strains the crystal by up to 1.8% and shifts atoms by up to 0.03 Å, which is averaged out in the structure that is given."]}, "run_times": {"this_property": ["r²SCAN relaxation in a fixed cell, 6 runs (6 atoms, 972 k-points, spin-polarised): from 19 s (1 step) to 34 s (4 steps) on 16 vCPUs (AMD EPYC), summing to 2.4 min.", "r²SCAN finite-difference Γ-point phonons with their ground state, 3 runs (6 atoms, 972 k-points, spin-polarised): 6.5 to 8.7 min each on 16 vCPUs (AMD EPYC), summing to 24 min.", "Together these used 7.0 vCPU-hours."]}}